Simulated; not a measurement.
{"series": "AlN with 6 Sr on cation sites and 6 X on cation sites, in a cell of 48 formula units, stress-free", "what_changes": "the element X", "about": "These values are gathered from the members' own records, and the series may have further members that aren't given here. A pair of members is compared in the methods that have both. The methods disagree on it if two put it in opposite orders, each by more than any stated margin, and it's otherwise too close to tell if one is within that margin. Signs are counted likewise. A percentage is null where the mean size is within the margin. Agreement between methods doesn't show that they're right.", "quantities": [{"quantity": "the rock salt phase's energy over the wurtzite phase's, in meV per formula unit"}, {"quantity": "the wurtzite phase's gap, in eV", "methods_and_checks": ["DFT, from structures that the learned potential PET-MAD proposed. Each semilocal functional has its own relaxations, and any other method is a single point on those of r²SCAN+rVV10. The gap counts a defect's level. The nearest checks against measurements follow. The HSE06 gap, against AlScN, AlBN, AlYN and ZnMgO films: 12% off on 13 values (mark 10%); the changes are 39% off; 7 of 8 go the right way. This missed our marks."], "agreement": {"margin": 0.03, "all methods": {"on_each_pair's_order": {"agree": 13, "disagree": 1, "too_close_to_tell": 1}}}}, {"quantity": "the barrier to uniform reversal by the layered hexagonal structure, in meV per formula unit"}, {"quantity": "the barrier on the lowest free path found, in meV per formula unit"}, {"quantity": "the polarisation that reverses by the layered hexagonal structure, in μC/cm²", "methods_and_checks": ["DFT, from structures that the learned potential PET-MAD proposed. Each semilocal functional has its own relaxations, and any other method is a single point on those of r²SCAN+rVV10. The nearest checks against measurements follow, for r²SCAN+rVV10. The polarisation, against the remanent one of AlScN, AlBN, AlYN, AlGdN, GaScN and ZnMgO films: 7% off on 15 values (mark 10%); the changes are 37% off; 6 of 6 go the right way. This met our marks."], "agreement": {"margin": 0.3, "all methods": {"on_each_pair's_order": {"agree": 13, "disagree": 0, "too_close_to_tell": 2}}}}]}